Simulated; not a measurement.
{"formula": "Ca3Sn5", "space_group": "Cmcm", "property": "Bader charges", "method": {"name": "r²SCAN, with Bader's analysis of the density", "program": "our DFT code", "known_error": "In our tests on over 100 crystals, our DFT code's and VASP's mean charges of an element differed by 0.01 e in the median, and by about 0.3 e at most, in perchlorates, where our DFT code's match a calculation with all the electrons."}, "notes": ["Sites are numbered by element in the order of the structure's list, and are given only where an element's atoms differ by 0.05 e or more.", "A Bader charge is not an oxidation state: in a salt it's usually smaller, and in an alloy it also counts how the atoms share the space.", "Our own script averages the atoms' charges, and gives any maximum of the density on a bond between two like atoms of a non-metal or metalloid to those atoms.", "Electrons between the atoms, as in an electride, count as an atom's unless the density has a maximum there.", "The values leave out spin–orbit coupling."], "values": {"mean_charges_e": {"Ca": 1.36, "Sn": -0.81}, "charges_of_unlike_sites_e": {"Sn1": -0.67, "Sn2": -0.83, "Sn3": -0.87}, "mean_basin_volumes_Å3": {"Ca": 15.5, "Sn": 36.0}}, "structure": {"cell": {"a": 10.346, "b": 8.316, "c": 10.529}, "sites": [["Ca", "4c", 0, 0.1408, 0.25], ["Ca", "8e", 0.2976, 0, 0], ["Sn", "4c", 0, 0.5327, 0.25], ["Sn", "8f", 0, 0.1892, 0.5482], ["Sn", "8g", 0.2071, 0.7897, 0.25]], "relaxed_in": "r²SCAN", "starting_structure": "a calculated one from the Alexandria database"}, "ground_state": {"method": "r²SCAN", "program": "our DFT code", "energy_above_hull_meV_per_atom": 47, "magnetic_order": "none"}, "run_times": {"this_property": ["Our DFT code, r²SCAN single point with Bader charges (16 atoms, 192 k-points): 19 s on 16 vCPUs (AMD EPYC)."]}}